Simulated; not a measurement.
{"material": "an amorphous solid of 50.0% Se, 50.0% Te by atoms", "nominal_atomic_percent": {"Se": 50.0, "Te": 50.0}, "how_its_cells_were_made": "A learned potential (a NEP) cooled 6 melts of about 100 atoms (starting temperature 1200 K) at 0.7 K/ps, under 0.3 GPa, and another, PET-MAD, annealed them. VASP, in r²SCAN+rVV10 without spin, then relaxed each glass's atoms and volume at 0 K. The melts were cooled under a load, which was chosen to bring six trial glasses near their measured densities. So fast a quench leaves more disorder than a real glass has, and the composition may really crystallise or unmix.", "cell": "Number 1 of 6. One cell's values scatter about the glass's.", "atoms_in_the_cell": {"Se": 50, "Te": 50}, "structure": {"method": "A learned potential's quench, last relaxed in r²SCAN+rVV10 by our DFT code.", "cubic_cell_side_angstrom": 14.91, "positions_angstrom": {"Se": [[10.22, 4.65, 7.79], [7.86, 2.09, 13.51], [13.24, 3.26, 6.32], [4.69, 0.62, 8.51], [6.26, 14.18, 1.13], [7.28, 8.12, 12.43], [6.99, 14.3, 11.45], [5.01, 4.57, 5.65], [12.74, 10.62, 3.8], [4.56, 4.19, 12.85], [14.05, 14.84, 10.58], [12.32, 1.23, 2.64], [13.09, 10.46, 13.43], [10.77, 12.67, 0.89], [2.16, 1.95, 6.26], [7.75, 7.11, 5.81], [5.63, 6.46, 0.79], [11.25, 13.75, 12.26], [2.06, 2.08, 12.41], [10.69, 7.13, 13.32], [10.0, 9.06, 3.53], [1.34, 7.46, 7.93], [6.81, 13.22, 6.57], [6.68, 8.09, 2.18], [14.86, 14.2, 4.42], [5.03, 9.97, 7.46], [13.32, 7.1, 5.14], [7.24, 3.01, 10.0], [13.7, 1.16, 14.17], [3.36, 13.18, 4.01], [1.84, 6.65, 5.76], [1.27, 10.82, 9.09], [1.62, 0.05, 7.52], [10.54, 0.72, 8.87], [2.08, 9.83, 14.29], [6.73, 1.81, 6.12], [2.4, 13.97, 0.41], [1.45, 10.77, 5.59], [10.36, 3.66, 1.03], [5.61, 9.0, 9.61], [4.6, 2.62, 0.52], [10.39, 12.35, 6.7], [2.75, 4.03, 3.29], [12.89, 3.47, 10.31], [1.65, 9.2, 10.8], [9.17, 14.59, 3.88], [12.85, 9.47, 9.29], [13.61, 4.77, 0.93], [6.58, 11.11, 3.39], [3.01, 13.53, 11.19]], "Te": [[0.28, 11.65, 14.35], [0.76, 5.2, 8.92], [0.05, 2.22, 4.75], [11.49, 5.9, 9.66], [10.62, 13.04, 9.94], [10.77, 9.87, 10.86], [13.55, 4.32, 13.22], [8.83, 2.07, 4.77], [12.31, 10.65, 6.35], [4.84, 12.64, 8.15], [8.21, 10.54, 13.0], [4.04, 10.18, 11.25], [4.26, 10.79, 4.62], [4.36, 7.01, 5.56], [4.27, 5.79, 10.87], [13.38, 6.96, 12.47], [2.11, 6.11, 14.83], [10.47, 6.78, 2.49], [7.99, 5.83, 3.62], [0.65, 14.9, 12.83], [9.24, 13.49, 13.9], [13.92, 11.83, 9.71], [9.36, 7.98, 9.4], [11.65, 14.35, 4.42], [4.3, 0.7, 11.63], [14.87, 1.58, 8.92], [8.12, 10.89, 6.62], [4.5, 13.77, 14.05], [1.32, 5.75, 12.21], [13.47, 7.33, 1.08], [0.2, 7.4, 3.31], [14.53, 0.18, 1.85], [7.25, 0.79, 8.54], [7.73, 4.84, 8.29], [11.34, 10.23, 0.37], [5.3, 3.69, 3.12], [10.8, 2.14, 10.88], [2.95, 9.78, 1.89], [7.23, 4.53, 13.11], [5.04, 7.95, 13.66], [5.1, 14.82, 3.29], [5.61, 10.31, 1.08], [0.21, 11.65, 3.59], [3.29, 4.08, 8.93], [10.21, 4.71, 13.43], [6.75, 11.83, 10.75], [8.22, 2.23, 1.15], [2.25, 3.34, 0.85], [10.07, 8.48, 6.12], [12.17, 4.9, 4.63]]}}, "density": {"method": "The volume that VASP's r²SCAN+rVV10 gave after the learned potential's quench.", "known_error": "It was about 4% under the measured density in 32 chalcogenide glasses and films.", "g_per_cm3": 5.17}, "thermal_conductivity": {"method": "Calculated by the harmonic theory of Allen and Feldman, in r²SCAN+rVV10 without spin, by our plane-wave PAW DFT code. That relaxed the cell's atoms again at its volume, to 0.003 eV/Å, and found its force constants by perturbation theory, at 300 eV and Γ. They were interpolated to 4×4×4 wavevectors. The long-ranged forces of the Born charges are left out in this cell, and the levels there are smeared by 0.05 eV. A mode's diffusivity sums its couplings to the others by the heat flux, and we gave that sum's delta function a Gaussian's standard deviation of 0.28 meV, which is four spacings of the lower half of the modes. The modes have Bose–Einstein statistics, and the structure is frozen at every temperature. Anharmonicity, the long free paths of sound waves, any electrons' heat and a film's interfaces are left out.", "known_error": "It usually reads low, and it failed its check on changes. For about 35 chalcogenide glasses and films at room temperature, it gave a median of about 0.75 of the measured value, and 0.6 to 1.15 for eight in ten. Most bulk selenides read about 0.7, as did Ge₂Sb₂Te₅, the best-measured film, while one laboratory's films and two Te-rich glasses mostly read high. It followed the changes among bulk Ge–Ga–Se glasses, but among like tellurides it did worse than assuming none. Other temperatures are unchecked, and many such glasses soften or crystallise below 600 K.", "at_300_k_w_per_m_k": 0.14, "along_x_y_and_z_at_300_k_w_per_m_k": [0.144, 0.125, 0.151], "by_temperature_w_per_m_k": {"100 K": 0.132, "150 K": 0.137, "200 K": 0.138, "250 K": 0.139, "300 K": 0.14, "400 K": 0.14, "500 K": 0.14, "600 K": 0.141}, "notes_on_the_results": {"cautions": ["Its response to a field was very uneven, or off by over 10% by the program's estimate, so it was run again without the field."]}}, "run_times": ["r²SCAN+rVV10 relaxation, perturbation theory with a field and Allen–Feldman sums in our DFT code (100 atoms): 2,884 s on 16 vCPUs (AMD EPYC).", "r²SCAN+rVV10 relaxation, perturbation theory and Allen–Feldman sums in our DFT code (100 atoms): 2,647 s on 16 vCPUs (AMD EPYC)."]}